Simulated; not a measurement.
{"formula": "TiRhAs", "space_group": "Pnma", "property": "pair of antisites", "of": {"defect": "Rh and Ti on each other's sites", "charge": 0}, "method": {"name": "r²SCAN supercell, relaxed in a fixed cell", "program": "dft", "known_error": "It wasn't checked against measurement; in our tests larger cells changed it by up to 0.52 eV, and may change it by more where the two atoms aren't neighbours or leave their sites."}, "notes": ["Two nearby atoms of unlike elements, from among As, Rh and Ti, were exchanged in a supercell of 48 atoms that repeats every 9.8 Å, and all atoms were relaxed in the fixed cell.", "The remaining notes are on the crystal's structure and ground state.", "A real form can lie above another if it is made at high pressure or temperature. DFT can also misrank two forms, as r²SCAN puts rutile above anatase, and hcp Co above bcc."], "caution": "The crystal's structure or ground state is in some doubt; see the notes after the results.", "structure": {"cell": {"a": 6.363, "b": 3.811, "c": 7.392}, "sites": [["Ti", "4c", 0.0318, 0.25, 0.1821], ["Rh", "4c", 0.1427, 0.25, 0.5643], ["As", "4c", 0.2485, 0.25, 0.8783]], "relaxed_in": "r²SCAN", "starting_structure": "a measured one from the Crystallography Open Database"}, "values": {"energy_to_exchange_two_nearby_atoms_eV": 2.27}, "ground_state": {"method": "r²SCAN", "program": "dft", "energy_above_hull_meV_per_atom": 53, "magnetic_order": "none"}, "notes_on_the_results": {"notes": ["The cheapest pair is Rh–Ti (2.91 Å), whose exchange takes 2.27 eV.", "The mean distance to the atoms that were nearest to each site goes from 2.46 to 2.52 Å with Ti on Rh's site (4 As) and from 2.81 to 2.80 Å with Rh on Ti's site (1 Ti, 4 Rh and 5 As, which end at 2.53 to 2.92 Å).", "A learned potential (PET-OMat) gave DFT its first guesses, and found no other low minimum by pushing the atoms around this pair, leaving aside any in which it goes back. Also relaxed: Rh–Ti (2.89 Å), 0.33 eV higher; Rh–Ti (2.95 Å), 0.41 eV higher; Rh–Ti (3.07 Å), 0.61 eV higher; As–Rh (2.54 Å), 2.74 eV higher. That comparison is only on the relaxation's coarser k-points. Further pairs were relaxed only with that potential, which puts As–Rh (2.42 Å), As–Rh (2.45 Å), As–Ti (2.64 Å) and 2 more higher, though it can misrank them.", "The remaining notes are on the crystal's structure and ground state.", "The crystal lies 53 meV per atom above another structure of this formula, one from OQMD in space group F-43m.", "The ground state's bands, in r²SCAN, touch or overlap only slightly, and that functional can close a real gap."]}, "run_times": {"this_property": ["The learned potential PET-OMat, relaxations of a supercell with an antisite pair (48 atoms, 10 defect positions): 46 s on 16 vCPUs (AMD EPYC).", "r²SCAN relaxation in a fixed cell, 6 runs (48 atoms, 3×3×3 k-mesh): from 60 s (4 steps) to 4.2 min (9 steps) on 16 vCPUs (Intel Xeon), summing to 12 min.", "r²SCAN single point, 11 runs: from 17 s (12 atoms, 864 k-points) to 4.2 min (48 atoms, 3×3×3 k-mesh, spin-polarised) on 16 vCPUs, summing to 24 min.", "r²SCAN single point (12 atoms, 108 k-points): 16 s on 4 vCPUs (Intel Xeon).", "Together these used 9.7 vCPU-hours.", "Its runs, timed or not, include those on the perfect crystal."]}}